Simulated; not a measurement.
{"formula": "ZnCrO4", "space_group": "Cmcm", "property": "phonon spectrum", "method": {"name": "harmonic phonons by finite displacements in r²SCAN", "program": "The DFT code for the forces and phonopy 4.13 for the interpolation, with our own scripts for the force constants and sums", "known_error": "In our tests of r²SCAN on insulators without moments, the highest optical frequency at Γ, without any longitudinal shift, was typically 1.3% from the measured one (91 crystals) and the entropy at 298 K 1.2% (62), with nine in ten within about 6 and 4%, but one soft polar mode was 30% too low."}, "notes": ["The force constants are from frozen waves at 8 distinct wavevectors, on a superlattice that is at least 11 Å across.", "The LO–TO splitting is from Born charges and ε∞ found by perturbation theory with r²SCAN.", "The optical frequencies at Γ are without the shift of the longitudinal modes.", "The sums over the modes are given whether or not the crystal survives to each temperature, and leave out anharmonicity and thermal expansion.", "An instability between the calculated wavevectors could be missed, as could a weak one to a uniform strain.", "The Debye temperature is that of a Debye spectrum with the same mean frequency, and can lie far from the usual one, which rests on the sound waves.", "The dispersion's lines are in the reciprocal axes of the conventional cell, and run from Γ up to the wave that doubles the primitive cell. A point with * is interpolated, which is least sure for the lowest branches, and can make a real mode imaginary. At ζ = 0 the longitudinal modes have their shift for that direction.", "Wavevectors q are in the reciprocal axes of the conventional cell. After ≡ comes the shortest equivalent one.", "The remaining notes are on the crystal's structure and ground state.", "The gap in r²SCAN is typically 20 to 30% too narrow, by our tests."], "values": {"has_imaginary_modes": false, "highest_frequency_cm-1": 1025, "optical_frequencies_at_gamma_cm-1": [120, 124, 132, 158, 158, 158, 163, 172, 204, 216, 220, 233, 242, 288, 321, 362, 376, 378, 397, 402, 404, 412, 413, 413, 416, 775, 807, 849, 850, 956, 957, 970, 983], "highest_longitudinal_frequency_at_gamma_cm-1": 1025, "frequencies_at_zone_boundary_cm-1": {"q = (0, 0, 1/2)": [78, 78, 82, 82, 107, 107, 157, 157, 186, 186, 190, 190, 204, 204, 250, 250, 316, 316, 366, 366, 371, 371, 406, 406, 411, 411, 432, 432, 791, 791, 847, 847, 958, 958, 1010, 1010], "q = (1, 0, 0) ≡ (0, 1, 0)": [82, 84, 119, 125, 128, 143, 145, 157, 174, 190, 192, 201, 208, 223, 226, 240, 240, 282, 349, 354, 376, 376, 381, 406, 420, 423, 436, 480, 789, 824, 874, 878, 968, 978, 983, 1018], "q = (1/2, 1/2, 0)": [84, 95, 102, 111, 122, 138, 159, 163, 180, 199, 200, 200, 230, 235, 258, 262, 277, 294, 338, 355, 373, 378, 391, 396, 412, 419, 439, 449, 810, 830, 856, 897, 970, 970, 972, 995], "q = (1, 0, 1/2) ≡ (0, 1, 1/2)": [85, 85, 122, 122, 145, 145, 166, 166, 186, 186, 199, 199, 205, 205, 216, 216, 261, 261, 360, 360, 380, 380, 402, 402, 409, 409, 455, 455, 807, 807, 874, 874, 983, 983, 994, 994], "q = (1/2, 1/2, 1/2)": [97, 97, 115, 115, 141, 141, 162, 162, 174, 174, 207, 207, 229, 229, 260, 260, 280, 280, 348, 348, 383, 383, 399, 399, 409, 409, 437, 437, 818, 818, 872, 872, 965, 965, 993, 993]}, "dispersion_cm-1": {"(ζ, 0, 0)": {"ζ = 0": [0, 0, 0, 120, 124, 132, 158, 159, 163, 172, 175, 204, 220, 233, 242, 285, 288, 321, 362, 376, 378, 397, 402, 404, 412, 413, 413, 416, 775, 849, 850, 936, 956, 957, 970, 983], "ζ = 1/2*": [90, 99, 101, 115, 121, 147, 155, 162, 169, 198, 199, 225, 235, 238, 256, 259, 262, 277, 346, 347, 381, 388, 391, 403, 406, 418, 420, 455, 819, 825, 855, 908, 968, 970, 975, 989], "ζ = 1": [82, 84, 119, 125, 128, 143, 145, 157, 174, 190, 192, 201, 208, 223, 226, 240, 240, 282, 349, 354, 376, 376, 381, 406, 420, 423, 436, 480, 789, 824, 874, 878, 968, 978, 983, 1018]}, "(0, ζ, 0)": {"ζ = 0": [0, 0, 0, 120, 124, 132, 158, 158, 159, 163, 172, 216, 220, 233, 235, 265, 288, 321, 362, 376, 378, 397, 402, 404, 413, 413, 416, 424, 775, 807, 849, 881, 956, 957, 983, 1025], "ζ = 1/2*": [55, 58, 101, 118, 121, 135, 139, 153, 184, 190, 192, 194, 217, 230, 243, 243, 246, 303, 360, 364, 371, 391, 391, 403, 409, 424, 426, 459, 782, 815, 865, 879, 964, 968, 981, 1022], "ζ = 1": [82, 84, 119, 125, 128, 143, 145, 157, 174, 190, 192, 201, 208, 223, 226, 240, 240, 282, 349, 354, 376, 376, 381, 406, 420, 423, 436, 480, 789, 824, 874, 878, 968, 978, 983, 1018]}, "(0, 0, ζ)": {"ζ = 0": [0, 0, 0, 124, 127, 132, 158, 159, 163, 171, 172, 204, 216, 220, 233, 242, 314, 321, 362, 376, 378, 397, 402, 404, 412, 413, 413, 427, 775, 807, 849, 850, 957, 970, 983, 1022], "ζ = 1/4*": [37, 42, 66, 113, 114, 124, 157, 158, 173, 173, 180, 202, 202, 230, 238, 242, 314, 319, 364, 365, 384, 385, 393, 410, 411, 412, 424, 430, 779, 802, 848, 848, 957, 963, 995, 1018], "ζ = 1/2": [78, 78, 82, 82, 107, 107, 157, 157, 186, 186, 190, 190, 204, 204, 250, 250, 316, 316, 366, 366, 371, 371, 406, 406, 411, 411, 432, 432, 791, 791, 847, 847, 958, 958, 1010, 1010]}}, "density_of_states": {"bin_width_cm-1": 100, "percent_of_modes": [5, 25, 19, 15, 14, 0, 0, 1, 10, 10, 2]}, "mean_frequency_cm-1": 403, "mean_frequency_by_element_cm-1": {"Zn": 163, "Cr": 450, "O": 451}, "debye_temperature_of_the_mean_frequency_K": 772, "widest_gap_cm-1": 295, "branch_groups": [{"branches": 18, "range_cm-1": [0, 321], "kinetic_energy_percent": {"O": 51, "Zn": 33, "Cr": 17}}, {"branches": 10, "range_cm-1": [338, 480], "kinetic_energy_percent": {"O": 88, "Cr": 10}}, {"branches": 4, "range_cm-1": [775, 936], "kinetic_energy_percent": {"O": 76, "Cr": 24}}, {"branches": 4, "range_cm-1": [956, 1025], "kinetic_energy_percent": {"O": 74, "Cr": 26}}], "zero_point_energy_meV_per_atom": 74.9, "vibrational_free_energy_meV_per_atom": {"50 K": 75, "100 K": 73, "200 K": 64, "298 K": 48, "600 K": -37, "1000 K": -204}, "vibrational_entropy_J_per_K_mol_atoms": {"50 K": 1.1, "100 K": 4.8, "200 K": 12.8, "298 K": 19.4, "600 K": 33.8, "1000 K": 45.7}, "isochoric_heat_capacity_J_per_K_mol_atoms": {"50 K": 2.9, "100 K": 8.2, "200 K": 14.8, "298 K": 18.2, "600 K": 22.5, "1000 K": 23.9}, "isochoric_specific_heat_at_298_K_J_per_g_K": 0.601, "mean_on_site_force_constant_N_per_m": {"Zn": 123, "Cr": 974, "O": 268}, "rms_displacement_along_one_axis_at_298_K_Å": {"Zn": 0.087, "Cr": 0.073, "O": 0.096}, "rms_displacement_along_one_axis_at_0_K_Å": {"Zn": 0.044, "Cr": 0.038, "O": 0.06}, "rms_displacement_by_axis_at_298_K_Å": {"Zn": {"a": 0.089, "b": 0.089, "c": 0.081}, "Cr": {"a": 0.065, "b": 0.073, "c": 0.08}, "O": {"a": 0.093, "b": 0.097, "c": 0.098}}}, "structure": {"cell": {"a": 5.503, "b": 8.281, "c": 6.279}, "sites": [["Zn", "4a", 0, 0, 0], ["Cr", "4c", 0, 0.3587, 0.25], ["O", "8f", 0, 0.2461, 0.0412], ["O", "8g", 0.2481, 0.974, 0.25]], "relaxed_in": "r²SCAN", "starting_structure": "a calculated one from the Materials Project"}, "ground_state": {"method": "r²SCAN", "program": "dft", "energy_above_hull_meV_per_atom": 0, "magnetic_order": "none"}, "notes_on_the_results": {"notes": ["The zone's boundary is listed only where a wave doubles the cell. The softest mode there has 41% of its kinetic energy on Zn, 32% on O and 26% on Cr, and moves the atoms mostly along b. Zn moves furthest."]}, "run_times": {"this_property": ["r²SCAN single point (12 atoms, 192 k-points): 11 s on 4 vCPUs (AMD EPYC).", "r²SCAN single point, 74 runs: from 9 s (12 atoms, 192 k-points) to 42 s (48 atoms, 48 k-points) on 16 vCPUs (AMD EPYC), summing to 27 min.", "r²SCAN DFPT permittivity and Born charges with their ground state (12 atoms, 128 k-points, further k-points of its own for the field's response): 10 s on 16 vCPUs (AMD EPYC).", "phonopy, phonon spectrum and thermal properties from given force constants (12 atoms): 4 s on 4 vCPUs (AMD EPYC).", "phonopy, phonon density of states from given force constants (12 atoms): 3 s on 4 vCPUs (AMD EPYC).", "phonopy, phonon dispersion from given force constants (12 atoms): 3 s on 4 vCPUs (AMD EPYC).", "Together these used 7.3 vCPU-hours."]}}